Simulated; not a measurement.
{"formula": "SmZn2", "space_group": "Imma", "property": "electron–phonon coupling and superconductivity", "method": {"name": "Harmonic phonons and their coupling to the electrons by linear response in r²SCAN, without spin–orbit coupling, and then the isotropic Eliashberg equations, with an assumed μ* of 0.13, the conventional value (arXiv:cond-mat/9604124), which we take at the phonons' root mean square energy", "program": "our DFT code", "known_error": "In our tests on 39 superconductors it gave 0.3 to 5.5 times the measured transition temperature, and typically 1.3 times, on 20 its λ was typically 1.5 times the value inferred from experiment, and a few metals that hardly superconduct, or don't, got transitions of up to 12 K, but no crystal in those tests has 4f moments."}, "notes": ["The mesh of phonons stands for a supercell 12 Å wide. The electrons' smearing of 0.4 eV, with which the phonons were calculated, can hide a weak charge-density wave. For the sums over the Fermi surface, the phonons and their coupling were interpolated onto a much denser mesh.", "The 4f moments of Sm, which would break the pairs and could remove any transition, are left out.", "Our own script gets the gap at 0 K, which is Δ and not 2Δ, from the isotropic transition by Mitrović's fit, the coherence length from that gap, and the penetration depth from λ and the plasma energy, as means over directions for a crystal without defects.", "The remaining notes are on the crystal's structure and ground state.", "Sm is calculated as trivalent, with its 4f electrons held in the core, so their moment and levels are left out. Its PAW file is pslibrary's, regenerated with an added f projector that was set by agreement with VASP."], "caution": "Some of these results are doubtful; see the notes after them.", "values": {"electron_phonon_coupling_lambda": 0.7, "lambda_by_the_element_that_moves": {"Sm": 0.33, "Zn": 0.36}, "three_lowest_branches_share_of_lambda_percent": 34, "most_strongly_coupled_share_of_the_zone_that_gives_half_of_lambda_percent": 42, "superconducting_temperature_without_4f_moments_K": 2.9, "superconducting_temperature_at_other_mu_star_without_4f_moments_K": {"0.10": 4.0, "0.16": 2.1}, "superconducting_temperature_anisotropic_without_4f_moments_K": 3.1, "superconducting_temperature_by_mcmillans_formula_without_4f_moments_K": 3.2, "superconducting_temperature_by_allen_and_dynes_formula_without_4f_moments_K": 3.3, "superconducting_gap_without_4f_moments_meV": 0.46, "gap_spread_without_4f_moments_percent": 33, "london_penetration_depth_without_4f_moments_nm": 66, "coherence_length_without_4f_moments_nm": 110, "sommerfeld_coefficient_with_phonon_enhancement_mJ_per_K2_per_mol_of_formula_units": 9.3, "states_of_both_spins_at_fermi_level_per_eV_per_atom": 0.78, "plasma_energy_eV": 3.9, "root_mean_square_fermi_speed_1e6_m_per_s": 0.39, "coupling_weighted_logarithmic_mean_phonon_energy_meV": 10, "coupling_weighted_root_mean_square_phonon_energy_meV": 12, "lambda_times_mean_square_phonon_energy_meV2": 110, "phonon_energy_below_which_half_of_lambda_lies_meV": 11, "highest_phonon_energy_meV": 24}, "structure": {"cell": {"a": 4.517, "b": 7.32, "c": 7.437}, "sites": [["Sm", "4e", 0, 0.25, 0.037], ["Zn", "8h", 0, 0.0527, 0.6653]], "relaxed_in": "r²SCAN", "starting_structure": "a measured one from the Crystallography Open Database"}, "ground_state": {"method": "r²SCAN", "program": "our DFT code", "energy_above_hull_meV_per_atom": 0, "magnetic_order_without_4f_moments": "none"}, "notes_on_the_results": {"notes": ["The anisotropic transition temperature is from equations that let the gap vary over the Fermi surface, and follow the density of states away from the Fermi level. At a quarter of that temperature, the middle 90% of the states at the Fermi level have gaps of 0.41 to 0.57 meV, a spread of 33% of their mean.", "With an eighth of the points on the mesh for the Fermi surface, λ comes out within 1%, and the transition within 0.1 K. The full mesh's density of states is within 3% of the converged one. The phonons' own mesh wasn't refined. At q = (0, 0.5, 0.5) and q = (0.5, 0, 0.5) in the reciprocal axes of the cell that is given, where a distortion would double the primitive cell, the phonons are merely interpolated, so an instability there could be missed.", "The remaining notes are on the crystal's structure and ground state.", "Learned potentials relaxed some other structures of this formula and put them higher, and DFT didn't calculate them, so one may still be lower."]}, "run_times": {"this_property": ["Our DFT code, r²SCAN single point, 2 runs (6 atoms): 7 s (75 k-points) and 26 s (768 k-points) on 4 vCPUs (Intel Xeon).", "Our DFT code, r²SCAN relaxation (6 atoms, 320 k-points, 2 steps): 15 s on 4 vCPUs (Intel Xeon).", "Our DFT code, r²SCAN DFPT electron–phonon coupling with its ground state, Boltzmann resistivity and Eliashberg equations (6 atoms, 432 k-points, 16-point q-mesh, 8,192-point fine k- and q-mesh): 50 min on 60 vCPUs (Intel Xeon).", "Together these used 50 vCPU-hours."]}}